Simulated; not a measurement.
{"formula": "TaW7", "space_group": "P4/mmm", "property": "phonon-limited electrical resistivity", "method": {"name": "Harmonic phonons and their coupling to the electrons by linear response in PBEsol, with spin–orbit coupling, and then the Boltzmann equation, whose result our own script scales to the converged plasma energy", "program": "dft", "known_error": "In our tests on 16 heavy metals it gave 0.6 to 1.3 times the measured resistivities, and typically 0.85 times."}, "notes": ["Its metals are perfectly ordered here, and a real alloy of them may not be. The resistivity is the ordered model's. Scattering by disorder is left out, and can far outweigh the phonons', so the disordered alloy's may be many times higher.", "The mesh of phonons stands for a supercell 13 Å wide. The electrons' smearing of 0.4 eV, with which the phonons were calculated, can hide a weak charge-density wave. For the sums over the Fermi surface, the phonons and their coupling were interpolated onto a much denser mesh.", "The resistivity that is given without an axis is the inverse of the conductivity's mean over directions, the mean free path is a mean too, and the plasma energy a root mean square.", "In our tests on 19 superconductors, which were without spin–orbit coupling, λ in PBEsol missed the value inferred from experiment by a factor of 1.4 on average.", "It's in PBEsol since the DFT code's linear response in r²SCAN doesn't take spin–orbit coupling."], "caution": "Some of these results are doubtful; see the notes after them.", "values": {"resistivity_300K_microohm_cm": 5.9, "resistivity_by_axis_300K_microohm_cm": {"a": 5.9, "c": 6.0}, "resistivity_rise_300K_percent_per_K": 0.37, "resistivity_77K_microohm_cm": 0.78, "resistivity_of_8nm_wire_along_best_of_three_axes_300K_microohm_cm": 21, "current_weighted_mean_free_path_300K_nm": 24, "drude_lifetime_300K_fs": 23, "electronic_thermal_conductivity_by_wiedemann_franz_300K_W_per_m_K": 120, "plasma_energy_eV": 6.0, "plasma_energy_by_axis_eV": {"a": 6.0, "c": 6.0}, "root_mean_square_fermi_speed_1e6_m_per_s": 0.79, "states_of_both_spins_at_fermi_level_per_eV_per_atom": 0.35, "electron_phonon_coupling_lambda": 0.19, "transport_electron_phonon_coupling": 0.2, "phonon_energy_below_which_half_of_the_transport_coupling_lies_meV": 21, "phonon_energy_below_which_half_of_the_resistivity_at_77K_lies_meV": 20}, "structure": {"cell": {"a": 4.498, "c": 6.374}, "sites": [["Ta", "1a", 0, 0, 0], ["W", "1b", 0, 0, 0.5], ["W", "1c", 0.5, 0.5, 0], ["W", "1d", 0.5, 0.5, 0.5], ["W", "4i", 0, 0.5, 0.2524]], "relaxed_in": "r²SCAN", "starting_structure": "a calculated one from the Open Quantum Materials Database"}, "ground_state": {"method": "r²SCAN", "program": "dft", "energy_above_hull_meV_per_atom": 2, "magnetic_order": "none"}, "notes_on_the_results": {"notes": ["The values aren't for the structure given, but for the one to which it relaxes again in PBEsol without spin–orbit coupling, where its volume is 1.5% smaller.", "In μΩ cm, the resistivity is 1207 times the transport coupling, λ_tr, over the square of the plasma energy in eV, times 0.95 for how fully 300 K excites the phonons, and times 0.93 for the rest: the current favours the states that scatter least, and the bands change within kT of the Fermi level. The rise with temperature and the value at 77 K are by Ziman's formula, which at 77 K lay 10 to 80% above the full Boltzmann equation in our tests.", "The wire is a square one along a, the best of three directions at right angles, whose walls scatter every electron diffusely. Wires in other directions may differ: in our two tests on cubic metals, they gave up to 7% more in NiAl, and about twice as much in ReO₃.", "The mean free path isn't scaled to the converged plasma energy, and its convergence with the mesh for the Fermi surface wasn't checked. With an eighth of the points on the mesh for the Fermi surface, the resistivity comes out 4% lower, and changes by up to 6% along single directions, and the wire's differs by 2%. That is usually mostly the coarser mesh's own error, and no error bar. The full mesh's density of states is within 3% of the converged one. The phonons' own mesh wasn't refined. At q = (0.5, 0, 0), q = (0.5, 0, 0.5), q = (0.5, 0.5, 0) and q = (0.5, 0.5, 0.5) in the reciprocal axes of the cell that is given, where a distortion would double the primitive cell, the phonons are merely interpolated, so an instability there could be missed."]}, "run_times": {"this_property": ["PBEsol single point, 2 runs (8 atoms): 5 s (64 k-points) and 7 s (720 k-points) on 4 vCPUs.", "PBEsol relaxation (8 atoms, 294 k-points, 5 steps): 9 s on 4 vCPUs (Intel Xeon 6975P-C).", "PBEsol+SOC DFPT electron–phonon coupling with its ground state, Boltzmann resistivity and Eliashberg equations (8 atoms, 486 k-points, 18-point q-mesh, 9,216-point fine k- and q-mesh): 3.6 h on 60 vCPUs (AMD EPYC).", "Together these used 215 vCPU-hours."]}}